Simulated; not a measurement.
{"material": "amorphous Ge₄₅Se₅₅", "nominal_atomic_percent": {"Ge": 45.0, "Se": 55.0}, "how_its_cells_were_made": "A learned potential (a NEP) cooled 6 melts of about 100 atoms (starting temperature 1200 K) at 0.7 K/ps, under 0.3 GPa, and another, PET-MAD, annealed them. VASP, in r²SCAN+rVV10 without spin, then relaxed each glass's atoms and volume at 0 K. The melts were cooled under a load, which was chosen to bring six trial glasses near their measured densities. So fast a quench leaves more disorder than a real glass has, and the composition may really crystallise or unmix.", "cell": "Number 6 of 6. One cell's values scatter about the glass's.", "atoms_in_the_cell": {"Ge": 45, "Se": 55}, "structure": {"method": "A learned potential's quench, last relaxed in r²SCAN+rVV10 by our DFT code.", "cubic_cell_side_angstrom": 13.897, "positions_angstrom": {"Ge": [[7.42, 0.06, 4.22], [1.45, 10.74, 9.27], [11.26, 4.74, 7.36], [4.93, 8.49, 9.03], [10.23, 5.28, 4.03], [10.13, 3.06, 0.42], [5.38, 9.76, 5.4], [0.39, 12.13, 12.35], [3.36, 1.13, 12.06], [4.92, 3.01, 8.43], [12.91, 11.88, 4.65], [9.89, 9.54, 10.55], [12.31, 1.23, 7.29], [4.19, 2.39, 0.35], [3.18, 6.34, 4.58], [10.47, 7.49, 13.55], [11.89, 10.07, 6.18], [6.52, 12.24, 2.57], [5.09, 8.47, 2.22], [11.04, 0.01, 10.98], [7.27, 6.85, 4.19], [9.89, 6.22, 10.51], [4.32, 3.96, 5.66], [7.38, 11.48, 10.14], [12.56, 12.14, 2.14], [1.16, 0.26, 11.08], [12.8, 9.32, 0.42], [12.56, 3.28, 12.55], [1.05, 5.13, 6.57], [7.07, 2.49, 3.44], [5.27, 1.31, 10.37], [6.36, 0.97, 13.86], [0.78, 5.32, 0.37], [6.83, 13.01, 7.59], [10.35, 13.55, 7.03], [10.71, 9.06, 2.99], [3.58, 0.08, 1.28], [12.63, 3.99, 3.43], [0.63, 2.53, 2.39], [7.05, 7.8, 11.79], [3.49, 7.39, 13.02], [1.83, 13.78, 5.28], [4.13, 5.21, 10.64], [1.62, 8.86, 6.49], [11.97, 0.46, 1.1]], "Se": [[8.55, 0.52, 8.37], [5.7, 9.88, 10.97], [9.55, 13.17, 4.75], [7.01, 9.8, 3.11], [6.1, 4.99, 9.41], [10.96, 2.02, 2.63], [1.51, 10.17, 11.56], [13.87, 1.62, 0.12], [12.49, 5.25, 1.24], [10.9, 2.84, 6.05], [3.54, 12.8, 13.08], [13.05, 8.79, 2.89], [5.94, 7.52, 6.16], [2.86, 6.58, 7.17], [13.05, 1.59, 10.64], [1.33, 11.39, 4.81], [0.65, 4.67, 12.04], [7.3, 1.42, 11.68], [7.37, 10.73, 7.65], [4.69, 2.49, 3.66], [5.64, 0.04, 5.83], [10.07, 4.17, 9.36], [7.87, 4.35, 4.79], [13.42, 4.95, 8.35], [8.75, 9.28, 12.9], [9.51, 7.17, 2.16], [1.59, 7.55, 0.54], [8.34, 7.73, 9.48], [2.78, 3.6, 9.59], [7.37, 12.67, 0.42], [13.84, 9.21, 8.33], [1.12, 13.07, 8.89], [0.58, 11.37, 0.79], [2.34, 4.11, 1.73], [0.52, 6.27, 4.58], [4.54, 5.25, 13.02], [1.51, 0.29, 2.71], [11.68, 7.72, 10.77], [11.09, 11.49, 7.99], [3.3, 8.81, 3.8], [11.99, 11.8, 11.83], [4.18, 12.21, 2.81], [5.72, 6.23, 2.31], [10.49, 6.6, 6.13], [9.12, 5.58, 12.65], [2.01, 3.05, 5.94], [4.74, 9.24, 0.0], [13.22, 0.41, 5.08], [10.66, 10.81, 1.25], [10.23, 0.62, 13.37], [3.41, 10.23, 7.91], [9.7, 9.66, 4.99], [3.02, 7.4, 10.61], [7.57, 2.91, 1.12], [5.26, 12.94, 9.41]]}}, "density": {"method": "The volume that VASP's r²SCAN+rVV10 gave after the learned potential's quench.", "known_error": "It was about 4% under the measured density in 32 chalcogenide glasses and films.", "g_per_cm3": 4.71}, "thermal_conductivity": {"method": "Calculated by the harmonic theory of Allen and Feldman, in r²SCAN+rVV10 without spin, by our plane-wave PAW DFT code. That relaxed the cell's atoms again at its volume, to 0.003 eV/Å, and found its force constants by perturbation theory, at 300 eV and Γ. They were interpolated to 4×4×4 wavevectors, with the long-ranged forces of the Born charges. A mode's diffusivity sums its couplings to the others by the heat flux, and we gave that sum's delta function a Gaussian's standard deviation of 0.41 meV, which is four spacings of the lower half of the modes. The modes have Bose–Einstein statistics, and the structure is frozen at every temperature. Anharmonicity, the long free paths of sound waves, any electrons' heat and a film's interfaces are left out.", "known_error": "It usually reads low, and it failed its check on changes. For about 35 chalcogenide glasses and films at room temperature, it gave a median of about 0.75 of the measured value, and 0.6 to 1.15 for eight in ten. Most bulk selenides read about 0.7, as did Ge₂Sb₂Te₅, the best-measured film, while one laboratory's films and two Te-rich glasses mostly read high. It followed the changes among bulk Ge–Ga–Se glasses, but among like tellurides it did worse than assuming none. Other temperatures are unchecked, and many such glasses soften or crystallise below 600 K.", "at_300_k_w_per_m_k": 0.189, "along_x_y_and_z_at_300_k_w_per_m_k": [0.176, 0.2, 0.191], "by_temperature_w_per_m_k": {"100 K": 0.167, "150 K": 0.18, "200 K": 0.185, "250 K": 0.187, "300 K": 0.189, "400 K": 0.191, "500 K": 0.191, "600 K": 0.192}}, "dielectric_response": {"method": "Perturbation theory in r²SCAN+rVV10 by our DFT code, on one shifted k-point, with the ions' part from the harmonic modes at Γ. One soft mode can dominate that part in a cell.", "known_error": "These weren't checked against measurements, and defect levels in a quenched cell's gap can inflate them. In 99 chalcogenide cells the electronic constant was a median 6% above that of a method in VASP, and the static one 9%. In this cell, the program warned that the k-points may be too few for this response.", "electronic_dielectric_constant": 10.9, "static_dielectric_constant": 21.0, "mean_born_charges_e": {"Ge": 2.23, "Se": -1.83}}, "run_times": ["r²SCAN+rVV10 relaxation, perturbation theory with a field and Allen–Feldman sums in our DFT code (100 atoms): 928 s on 16 vCPUs (AMD EPYC)."]}